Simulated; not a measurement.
{"material": "amorphous C₄₉H₄₀B₁₁ at 1.410 g/cm³", "nominal_atomic_percent": {"B": 11.0, "C": 49.0, "H": 40.0}, "how_its_cells_were_made": "Learned potentials (NEPs) cooled 6 melts of about 138 atoms (starting temperature 3500 to 4000 K) at 7.6 to 35 K/ps, at the stated density. Of several coolings of each, the amorphous one of lowest energy was annealed by the learned potential PET-MAD. The amorphous ones were 5 from NEP89. VASP, in r²SCAN+rVV10 without spin, then relaxed each glass's atoms at 0 K. Springs hindered gas molecules from forming while it was hot. The density is an input. So fast a quench leaves far more dangling bonds than a real film has, and the composition may really crystallise or unmix.", "remarks": ["Some of these results are doubtful; see the notes after them."], "cells": 5, "density": {"method": "It's an input.", "g_per_cm3": 1.41}, "pressure": {"method": "The static pressure at that density, in r²SCAN+rVV10 by our DFT code.", "known_error": "It was within 1.5 GPa of VASP's in 19 films. It depends on the quench, and isn't a prediction of a deposited film's stress.", "gpa": 0.4}, "thermal_conductivity": {"method": "Calculated by the harmonic theory of Allen and Feldman, in r²SCAN+rVV10 without spin, by our plane-wave PAW DFT code. That relaxed each cell's atoms again at its volume, to 0.003 eV/Å, and found its force constants by perturbation theory, at 500 eV and the k-point (¼, ¼, ¼). They were interpolated to 4×4×4 wavevectors, with the long-ranged forces of the Born charges. Those forces are left out in cells 1, 3 and 4, where the filled and empty levels at that k-point, which may be a defect's, lie within 0.5 eV, and the levels there are smeared by 0.05 eV. A mode's diffusivity sums its couplings to the others by the heat flux, and we gave that sum's delta function a Gaussian's standard deviation of 2.3 to 2.4 meV, which is four spacings of the lower half of the modes. The modes have Bose–Einstein statistics, and the structure is frozen at every temperature. Anharmonicity, the long free paths of sound waves, any electrons' heat and a film's interfaces are left out.", "known_error": "It failed its check, and can read far too low. For 17 films of silicon nitride, silicon and carbon at room temperature, it gave a median 0.7 of the measured value, and 0.4 to 1.0 for eight in ten. It told them apart no better than one constant does. Hydrogenated silicon came out at a third of the measured value, and a bulk diamond-like carbon at under a tenth. Three carbon films read 0.8 to 1.5 at room temperature, and 0.4 to 0.9 at 100 K.", "numerical_tests": "In tests on ten networks' cells, more k-points moved the value at 300 K by 1% or less, and the Born charges' forces by up to 3%. Twice the atoms raised silicon's by 11%. VASP's force constants, with our own sum, agreed within about 1% in one cell.", "cautions": ["Some of these results are doubtful; see the notes after them."], "at_300_k_w_per_m_k": 0.696, "its_standard_error_over_the_cells": 0.02, "by_cell_at_300_k_w_per_m_k": {"1": 0.712, "2": 0.667, "3": 0.638, "4": 0.728, "5": 0.734}, "thermal_diffusivity_at_300_k_mm2_per_s": 0.431, "by_temperature_w_per_m_k": {"100 K": 0.286, "150 K": 0.416, "200 K": 0.527, "250 K": 0.619, "300 K": 0.696, "400 K": 0.81, "500 K": 0.887, "600 K": 0.939}, "notes_on_the_results": {"cautions": ["In cell 3, halving or doubling the Gaussian changes the value at 300 K by 11%."]}}, "minimum_thermal_conductivity": {"method": "Cahill and Pohl's formula, for comparison, with the speeds of sound from Voigt's averages of VASP's r²SCAN+rVV10 elastic constants. For those a learned potential proposed how the ions follow a strain.", "known_error": "For 17 films, the value at 300 K was a median 0.75 of the measured one, and 0.55 to 1.5 for eight in ten. It told them apart no better than one constant does.", "longitudinal_and_transverse_speeds_km_per_s": [6.47, 3.58], "at_300_k_w_per_m_k": 1.4, "at_high_temperature_w_per_m_k": 1.8}, "thermodynamics": {"method": "Our harmonic sums over the same r²SCAN+rVV10 modes of our DFT code, at constant volume.", "known_error": "They weren't checked against measurements. They leave out anharmonicity, expansion, the glass transition and the configurational entropy.", "heat_capacity_j_per_g_k": {"100 K": 0.334, "150 K": 0.534, "200 K": 0.737, "250 K": 0.942, "300 K": 1.14, "400 K": 1.51, "500 K": 1.82, "600 K": 2.05}, "vibrational_entropy_at_300_k_j_per_k_and_mole_of_atoms": 7.19, "zero_point_energy_mev_per_atom": 209.0}, "vibrations": {"method": "Our sums over the same harmonic r²SCAN+rVV10 modes and Allen–Feldman diffusivities of our DFT code, with the cells pooled. A participation ratio is 1 where all atoms share a mode's energy equally.", "known_error": "They weren't checked against measurements. In four cells of various glasses, VASP's wavenumbers agreed within about 5 cm⁻¹ (root mean square). So small a cell describes the lowest band poorly, and overstates a localised mode's participation ratio.", "columns": ["per cent of the modes", "their mean diffusivity in mm²/s", "per cent of the conductivity at 300 K", "their mean participation ratio at Γ", "per cent of the infrared intensity at Γ, by the Born charges of cells 2 and 5"], "by_wavenumber_per_cm": {"0 to 200": [8.5, 0.651, 36.3, 0.27, 1.3], "200 to 400": [10.6, 0.484, 29.3, 0.35, 3.5], "400 to 600": [10.3, 0.421, 18.7, 0.35, 4.9], "600 to 800": [9.9, 0.33, 9.6, 0.31, 7.2], "800 to 1000": [12.2, 0.179, 3.9, 0.22, 13.9], "1000 to 1200": [12.8, 0.132, 1.7, 0.2, 20.8], "1200 to 1400": [12.7, 0.077, 0.5, 0.14, 21.2], "1400 to 1600": [8.6, 0.037, 0.1, 0.09, 15.4], "1600 to 1800": [0.9, 0.009, 0.0, 0.03, 4.9], "2400 to 2600": [0.3, 0.0, 0.0, 0.01, 0.7], "2600 to 2800": [0.4, 0.0, 0.0, 0.01, 1.3], "2800 to 3000": [3.5, 0.003, 0.0, 0.01, 1.7], "3000 to 3200": [8.5, 0.003, 0.0, 0.01, 3.0], "3200 to 3400": [0.5, 0.001, 0.0, 0.01, 0.1]}}, "notes_on_the_results": {"remarks": ["1 of the 6 melts ended with crystallites or stacked layers, and is left out."]}, "run_times": ["r²SCAN+rVV10 relaxation, perturbation theory and Allen–Feldman sums in our DFT code, 3 runs (137 to 141 atoms): 660 to 674 s each on 16 vCPUs (AMD EPYC).", "r²SCAN+rVV10 relaxation, perturbation theory with a field and Allen–Feldman sums in our DFT code, 2 runs (137 to 138 atoms): 798 to 811 s each on 16 vCPUs (AMD EPYC)."]}